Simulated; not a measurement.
{"formula": "MgSnVF6", "space_group": "P-31c", "property": "magnetocrystalline anisotropy and orbital moments", "method": {"name": "r²SCAN with spin–orbit coupling, in the projected form, by second variation", "program": "dft", "known_error": "On insulators with first-row d³ or high-spin d⁵ ions in our tests, it missed the measured anisotropy by up to 0.35 meV per magnetic atom. On eight of those in the DFT code, second variation missed by up to 0.13 meV, which was half of that crystal's measured value, and gave the wrong sign for one with a tiny anisotropy. r²SCAN has no unique form for spins that can tilt. On 60 random magnets with small cells, in the DFT code but with older PAW data and coarser k-meshes, the spin–orbit part in its multicollinear form, which we trust less, differed from the projected form's by a median of 21%, and had the other sign for 6. In the projected form, second variation came within 10% of self-consistent runs for 56 of the 58 of those that had both."}, "notes": ["These values belong to the calculated collinear order, which may well not be the real one, and another order would have others.", "The anisotropy is for 0 K, and includes the dipolar energy. We haven't tested the orbital moments against measurements.", "The remaining notes are on the crystal's structure and ground state.", "In our tests on five chlorides and bromides, the gap in r²SCAN with a U was up to 1.5 eV too narrow. We have tested no fluoride, whose gap may be several eV too narrow.", "r²SCAN+U can choose the wrong magnetic order, or give one to a crystal that really has none."], "caution": "Some of these results are doubtful; see the notes after them.", "values": {"anisotropy_constant_MJ_per_m3": 0.018, "anisotropy_energy_meV_per_magnetic_atom": 0.014, "easy_axis": "c", "direction_is_clear_of_the_known_error": false, "spin_magnetisation_T": 0.28, "orbital_moments_μB": {"spins along c": {"V": -0.027}, "spins along [1 −1 0]": {"V": -0.026}}}, "structure": {"cell": {"a": 5.38, "c": 10.131}, "sites": [["Mg", "2c", "1/3", "2/3", 0.25], ["Sn", "2b", 0, 0, 0], ["V", "2d", "2/3", "1/3", 0.25], ["F", "12i", 0.0132, 0.3668, 0.1429]], "relaxed_in": "r²SCAN+U (U = 1 eV on V)", "starting_structure": "a calculated one from the Alexandria database"}, "ground_state": {"method": "r²SCAN+U", "program": "dft", "energy_above_hull_meV_per_atom": 86, "magnetic_order": "ferromagnetic", "kind_of_order_is_decided_in_this_method": false}, "notes_on_the_results": {"notes": ["Spin–orbit coupling is added to the collinear state by second variation. In r²SCAN the spin moments within atomic spheres are V 2.27 μB. This calculation leaves out the U, so its moments and gap differ from the ground state's. Without spin–orbit coupling, and on a rough k-mesh, the gap is about 1.7 eV.", "The easy axis comes out as c. Spins at right angles to it, along [1 −1 0], cost 0.0140 meV per magnetic atom more, so K = 0.0177 MJ/m³. K is less than semilocal functionals usually miss by in an insulator, so which direction is easier isn't settled.", "In meV per magnetic atom, the energy along [1 −1 0] less that along c is made of +0.0176 from spin–orbit coupling in second variation and −0.0036 from the dipolar fields between the atoms (without a sample's shape). Half the change in each element's spin–orbit energy is Mg +0.0000, Sn −0.0055, V +0.0220, F +0.0006. That splits what two elements cause together equally between them, and would add up to the first part if second order were exact.", "Orbital moments are means over a site's atoms, projected on orthogonalised (Löwdin) atomic orbitals, in second variation, and positive where parallel to the atom's spin.", "The anisotropy field 2|K|/M would be 0.162 T and the hardness 0.54, but no field, magnetic hardness or energy product is given as a value, since K's sign isn't settled.", "The dipolar part is summed over the spin density of the run without spin–orbit coupling. It leaves out each atom's field on itself, taking an atom to be all the points that lie nearest to it. With touching spheres as the atoms, it would be +0.0022 meV per magnetic atom, in place of −0.0036.", "In its projected form, r²SCAN sees the spin density only along the direction that is being tested, so a tilt of the spins away from that direction has no exchange field.", "The finest k-mesh has 384 points, with a smearing of 0.05 eV. The directions are compared by their free energies at that smearing. The PAW data and the cutoff, of 627 eV, are the defaults of the DFT code.", "The remaining notes are on the crystal's structure and ground state.", "The magnetic order is undecided, since the lowest states are too close to rank with confidence.", "The gap depends on the order: in r²SCAN+U and on the same k-points, another state, with opposed spins and no net moment, has a gap that is 0.13 eV wider."]}, "run_times": {"this_property": ["r²SCAN single point (18 atoms, 48 k-points, spin-polarised): 14 s on 4 vCPUs (Intel Xeon).", "NumPy and SciPy, dipolar sum over the spin density: 17 s on 4 vCPUs (Intel Xeon).", "r²SCAN single point with force-theorem magnetic anisotropy, continued from the converged state (18 atoms, 48 k-points, 384-point k-mesh for the non-self-consistent bands, spin-polarised): 2.1 min on 4 vCPUs (Intel Xeon).", "Together these used 11 vCPU-minutes."]}}